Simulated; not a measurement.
{"pair": "Mn–Hf", "atomic_numbers": [25, 72], "series": ["Short-range repulsion between Mn and another atom", "Short-range repulsion between Hf and another atom"], "about": "The energy of two neutral atoms as they're pushed together, over that of the separate atoms in the same method. It sets how an ion scatters and slows in plasma etching, sputtering and implantation. Each value is that of the lowest electronic state found with the nuclei at rest. A real collision can be too fast to stay in that state, and can eject electrons, and in a solid the neighbours change the last few eV.", "method": "All-electron calculations in PySCF, spin-unrestricted, with scalar relativity (spin-free X2C), Gaussian nuclei, density fitting and no spin–orbit coupling. The basis is Dyall's uncontracted all-electron triple-zeta one, to which we added even-tempered diffuse functions, and d and f functions in its gaps. It has no counterpoise correction. Of the functionals, r²SCAN is the main one, and only ωB97M-V has a term for dispersion.", "search": "At each distance r²SCAN searched the spins and the numbers of filled σ, π, δ and φ orbitals, in the like double-zeta basis, with real orbitals and the symmetry C2v. It moved one electron at a time, tried the neighbouring distances' configurations and orbitals, and tried opposite spins on the two atoms. The other methods ranked up to twelve of its configurations within 2 eV of its lowest, in that basis. Its own lowest few and each of theirs were then run in the triple-zeta basis, where each method gives its lowest. They all start from r²SCAN's orbitals, so they can miss a state that it puts higher or lacks, as where Hartree–Fock would part the two spins further, or slide into another of the same symmetry. No solution's stability was tested, so one may be a saddle point, and too high. For each free atom, up to eight within 2 eV were run in every method. A d-block atom was also run from every high-spin filling of its s and d orbitals, and of their hybrids. Under about 100 eV, Hartree–Fock then made a like search of its own for the pair, and gives the lower of its two results. MP2 and CCSD(T) weren't run on that search's states.", "correlated_methods": "CCSD(T) is unrestricted MP2 in the triple-zeta basis, plus the difference between CCSD(T) and MP2 in the double-zeta one, without its highest empty orbitals. For the pair it's the lowest over the configurations that are lowest in r²SCAN, ωB97M-V or MP2. A run with an amplitude over 0.6 has broken down, and isn't counted, for the pair or for an atom. CCSD(T) also needs the same Hartree–Fock determinant in both bases. So under 100 eV it isn't given where a jump in the difference between their MP2 correlation energies suggests otherwise, as at about 0.2% of points. MP2 and CCSD(T) correlate the outer 31 of the 97 electrons, and are given only at distances where a gap still lies between those and the rest. In MP2 tests of four heavy pairs that freeze shallow shells, that raised the repulsion by up to 4% at 20 to 110 eV, and by up to 16% at a few eV.", "formulas": "ZBL, Kr–C and Molière aren't calculations of this pair. They're the general screened Coulomb formulas that simulators of sputtering and implantation use, with the last two on Firsov's screening length, as in SDTrimSP's manual (Mutzke et al., report IPP 2019-02).", "numerical_checks": "A sample of 89 pairs was searched again, about twice as widely. Atoms with open d shells are the hardest to search, and there is one such atom in 39 of those pairs, and two in 14. Of the sample's 1845 distances, the second search was over 0.05 eV lower at 5 (at worst by 0.08 eV, for Mg–La at 2.2 Å, or 4% of its energy of 2.11 eV), and the first at 4 (at worst by 0.12 eV, for Br–Zr at 2 Å, or 7.1% of its energy of -1.67 eV). At 24 test geometries of 12 pairs, a much finer grid, exact integrals on the same density, and dropping fewer nearly dependent functions each moved r²SCAN's repulsion by at most 0.004 eV, and at most 0.7%.", "lab_check": "This sort of pair hasn't been checked against measurements, which we have only for pairs of noble gases. Pairs of noble gases missed our check against 26 curves of 14 pairs, which were fitted to the scattering of fast beams between 1954 and 1974, and mostly come from one review (Leonas, Sov. Phys. Usp. 15, 266 (1973)). At the middles of those curves, from 0.4 to 78 eV, r²SCAN's closest approach is off by a mean 5.4% (the mark was 5%, the signed mean is +3.7% and the worst 13%), CCSD(T)'s by 5.4% and the ZBL formula's by 9.7%. In its changes between pairs, of a mean 0.61 Å, r²SCAN is off by 21% (the mark was a third), with the right sign in 219 of the 222 over 0.1 Å.", "doubts": ["All the methods lack spin–orbit coupling, which is strong in Hf. In rough tests of six pairs with W, Pt, Pb or Bi (smeared r²SCAN without spin, in the double-zeta basis), it raised the repulsion by 8 to 48% at 2 to 5 eV, and moved it by up to 5% near 35 eV, and by at most 0.6% over 200 eV. So the last few eV are probably too low, and the free atom's spin needn't be the real one's.", "Some of these results are doubtful; see the notes after them."], "free_atoms_in_r²SCAN": {"Mn": {"spin": 5, "highest_filled_level_eV": -4.55}, "Hf": {"spin": 2, "highest_filled_level_eV": -3.78}}, "energies_eV": [{"distance_Å": 0.3, "r²SCAN": 9916.2, "LDA": 9898.0, "PBE0": 9911.4, "ωB97M-V": 9916.5, "Hartree–Fock": 9915.5, "ZBL": 10862.3, "Kr–C": 10107.7, "Molière": 10794.9}, {"distance_Å": 0.35, "r²SCAN": 6585.3, "LDA": 6570.1, "PBE0": 6581.8, "ωB97M-V": 6586.3, "Hartree–Fock": 6586.3, "MP2": 6591.4, "CCSD(T)": 6590.4, "ZBL": 7267.2, "Kr–C": 6736.6, "Molière": 7534.4}, {"distance_Å": 0.4, "r²SCAN": 4456.8, "LDA": 4444.7, "PBE0": 4454.5, "ωB97M-V": 4457.9, "Hartree–Fock": 4458.3, "MP2": 4461.7, "CCSD(T)": 4461.1, "ZBL": 5032.7, "Kr–C": 4637.3, "Molière": 5421.3}, {"distance_Å": 0.45, "r²SCAN": 3087.9, "LDA": 3077.6, "PBE0": 3086.4, "ωB97M-V": 3088.8, "Hartree–Fock": 3090.2, "ZBL": 3582.9, "Kr–C": 3276.6, "Molière": 3986.1}, {"distance_Å": 0.5, "r²SCAN": 2197.3, "LDA": 2188.4, "PBE0": 2196.3, "ωB97M-V": 2198.4, "Hartree–Fock": 2200.7, "ZBL": 2608.6, "Kr–C": 2365.9, "Molière": 2977.8}, {"distance_Å": 0.6, "r²SCAN": 1179.9, "LDA": 1173.0, "PBE0": 1179.9, "ωB97M-V": 1181.7, "Hartree–Fock": 1186.2, "ZBL": 1457.1, "Kr–C": 1299.1, "Molière": 1718.7}, {"distance_Å": 0.7, "r²SCAN": 649.6, "LDA": 643.8, "PBE0": 650.3, "ωB97M-V": 651.9, "Hartree–Fock": 658.9, "ZBL": 857.8, "Kr–C": 752.2, "Molière": 1023.4}, {"distance_Å": 0.8, "r²SCAN": 359.7, "LDA": 354.9, "PBE0": 360.6, "ωB97M-V": 361.9, "Hartree–Fock": 369.2, "MP2": 358.3, "CCSD(T)": 362.0, "ZBL": 525.1, "Kr–C": 452.7, "Molière": 622.7}, {"distance_Å": 0.9, "r²SCAN": 203.6, "LDA": 199.5, "PBE0": 204.7, "ωB97M-V": 205.8, "Hartree–Fock": 213.4, "MP2": 201.4, "CCSD(T)": 205.5, "ZBL": 331.5, "Kr–C": 280.2, "Molière": 385.0}, {"distance_Å": 1.0, "r²SCAN": 117.7, "LDA": 114.0, "PBE0": 118.9, "ωB97M-V": 119.9, "Hartree–Fock": 128.1, "MP2": 115.0, "CCSD(T)": 119.5, "ZBL": 214.6, "Kr–C": 177.2, "Molière": 241.1}, {"distance_Å": 1.1, "r²SCAN": 68.52, "LDA": 64.88, "PBE0": 69.68, "ωB97M-V": 70.64, "Hartree–Fock": 79.47, "MP2": 65.16, "CCSD(T)": 70.2, "ZBL": 142.1, "Kr–C": 113.8, "Molière": 152.5}, {"distance_Å": 1.2, "r²SCAN": 39.29, "LDA": 35.71, "PBE0": 40.49, "ωB97M-V": 41.42, "Hartree–Fock": 50.8, "MP2": 35.24, "CCSD(T)": 40.88, "ZBL": 95.93, "Kr–C": 74.01, "Molière": 97.24}, {"distance_Å": 1.3, "r²SCAN": 21.77, "LDA": 18.24, "PBE0": 23.03, "ωB97M-V": 23.93, "Hartree–Fock": 33.72, "MP2": 17.33, "CCSD(T)": 23.21, "ZBL": 65.94, "Kr–C": 48.58, "Molière": 62.45}, {"distance_Å": 1.4, "r²SCAN": 11.47, "LDA": 8.009, "PBE0": 12.81, "ωB97M-V": 13.67, "Hartree–Fock": 23.09, "MP2": 6.092, "CCSD(T)": 12.94, "ZBL": 46.07, "Kr–C": 32.13, "Molière": 40.34}, {"distance_Å": 1.5, "r²SCAN": 5.675, "LDA": 2.286, "PBE0": 7.097, "ωB97M-V": 7.949, "Hartree–Fock": 16.14, "MP2": 0.106, "CCSD(T)": 7.191, "ZBL": 32.67, "Kr–C": 21.39, "Molière": 26.2}, {"distance_Å": 1.6, "r²SCAN": 2.457, "LDA": -0.668, "PBE0": 3.803, "ωB97M-V": 4.633, "Hartree–Fock": 11.66, "MP2": -1.951, "CCSD(T)": 4.377, "ZBL": 23.49, "Kr–C": 14.31, "Molière": 17.09}, {"distance_Å": 1.8, "r²SCAN": -0.464, "LDA": -3.313, "PBE0": 0.855, "ωB97M-V": 1.814, "Hartree–Fock": 6.514, "MP2": 0.28, "CCSD(T)": 1.318, "ZBL": 12.58, "Kr–C": 6.483, "Molière": 7.352}, {"distance_Å": 2.0, "r²SCAN": -1.13, "LDA": -3.442, "PBE0": -0.208, "ωB97M-V": 0.593, "Hartree–Fock": 3.752, "MP2": 1.704, "CCSD(T)": 0.216, "ZBL": 7.005, "Kr–C": 2.977, "Molière": 3.203}], "closest_approach": {"about": "The turning point of a head-on collision with that energy in the centre-of-mass frame, by interpolating each method's energies.", "values": [{"energy_eV": 1, "distance_Å": {"r²SCAN": 1.669, "LDA": 1.536, "PBE0": 1.784, "ωB97M-V": 1.911, "CCSD(T)": 1.837, "ZBL": 2.738, "Kr–C": 2.285, "Molière": 2.284}, "formulas'_errors_in_%_of_r²SCAN's_distance": {"ZBL": 64.0, "Kr–C": 36.9, "Molière": 36.9}, "of_the_methods_but_Hartree–Fock": {"spread_in_%_of_r²SCAN's_distance": 22.5, "against_ZBL": "all stop the atoms closer together"}}, {"energy_eV": 3, "distance_Å": {"r²SCAN": 1.579, "LDA": 1.483, "PBE0": 1.637, "ωB97M-V": 1.692, "MP2": 1.441, "CCSD(T)": 1.669, "ZBL": 2.309, "Kr–C": 1.998, "Molière": 2.016}, "formulas'_errors_in_%_of_r²SCAN's_distance": {"ZBL": 46.3, "Kr–C": 26.6, "Molière": 27.7}, "of_the_methods_but_Hartree–Fock": {"spread_in_%_of_r²SCAN's_distance": 15.9, "against_ZBL": "all stop the atoms closer together"}}, {"energy_eV": 10, "distance_Å": {"r²SCAN": 1.42, "LDA": 1.375, "PBE0": 1.442, "ωB97M-V": 1.457, "Hartree–Fock": 1.65, "MP2": 1.359, "CCSD(T)": 1.443, "ZBL": 1.877, "Kr–C": 1.69, "Molière": 1.727}, "formulas'_errors_in_%_of_r²SCAN's_distance": {"ZBL": 32.1, "Kr–C": 19.0, "Molière": 21.6}, "of_the_methods_but_Hartree–Fock": {"spread_in_%_of_r²SCAN's_distance": 7.0, "against_ZBL": "all stop the atoms closer together"}}, {"energy_eV": 30, "distance_Å": {"r²SCAN": 1.247, "LDA": 1.227, "PBE0": 1.254, "ωB97M-V": 1.259, "Hartree–Fock": 1.33, "MP2": 1.225, "CCSD(T)": 1.255, "ZBL": 1.525, "Kr–C": 1.417, "Molière": 1.468}, "formulas'_errors_in_%_of_r²SCAN's_distance": {"ZBL": 22.4, "Kr–C": 13.7, "Molière": 17.8}, "of_the_methods_but_Hartree–Fock": {"spread_in_%_of_r²SCAN's_distance": 2.8, "against_ZBL": "all stop the atoms closer together"}}, {"energy_eV": 100, "distance_Å": {"r²SCAN": 1.03, "LDA": 1.023, "PBE0": 1.032, "ωB97M-V": 1.034, "Hartree–Fock": 1.051, "MP2": 1.025, "CCSD(T)": 1.033, "ZBL": 1.189, "Kr–C": 1.13, "Molière": 1.194}, "formulas'_errors_in_%_of_r²SCAN's_distance": {"ZBL": 15.4, "Kr–C": 9.7, "Molière": 15.9}, "of_the_methods_but_Hartree–Fock": {"spread_in_%_of_r²SCAN's_distance": 1.0, "against_ZBL": "all stop the atoms closer together"}}, {"energy_eV": 300, "distance_Å": {"r²SCAN": 0.831, "LDA": 0.829, "PBE0": 0.832, "ωB97M-V": 0.833, "Hartree–Fock": 0.837, "MP2": 0.832, "CCSD(T)": 0.834, "ZBL": 0.922, "Kr–C": 0.885, "Molière": 0.953}, "formulas'_errors_in_%_of_r²SCAN's_distance": {"ZBL": 10.9, "Kr–C": 6.5, "Molière": 14.6}, "of_the_methods_but_Hartree–Fock": {"spread_in_%_of_r²SCAN's_distance": 0.6, "against_ZBL": "all stop the atoms closer together"}}, {"energy_eV": 1000, "distance_Å": {"r²SCAN": 0.627, "LDA": 0.626, "PBE0": 0.627, "ωB97M-V": 0.628, "Hartree–Fock": 0.629, "ZBL": 0.67, "Kr–C": 0.647, "Molière": 0.705}, "formulas'_errors_in_%_of_r²SCAN's_distance": {"ZBL": 6.8, "Kr–C": 3.1, "Molière": 12.3}, "of_the_methods_but_Hartree–Fock": {"spread_in_%_of_r²SCAN's_distance": 0.2, "against_ZBL": "all stop the atoms closer together"}}, {"energy_eV": 3000, "distance_Å": {"r²SCAN": 0.4541, "LDA": 0.4536, "PBE0": 0.454, "ωB97M-V": 0.4542, "Hartree–Fock": 0.4542, "ZBL": 0.4776, "Kr–C": 0.4632, "Molière": 0.4987}, "formulas'_errors_in_%_of_r²SCAN's_distance": {"ZBL": 5.2, "Kr–C": 2.0, "Molière": 9.8}, "of_the_methods_but_Hartree–Fock": {"spread_in_%_of_r²SCAN's_distance": 0.1, "against_ZBL": "all stop the atoms closer together"}}]}, "momentum_transfer_cross_section": {"about": "The classical scattering integral of 1 − cos θ over the impact area, at that energy in the centre-of-mass frame, by our own quadrature. A calculated curve counts only where it's positive, so the pair's attraction is left out. The nuclear stopping is the energy that the moving atom loses to one at rest, integrated over the impact area, and so is that area times half its loss in a head-on collision. It's for the elements' mean masses, and leaves out electronic stopping.", "values": [{"energy_eV": 100, "area_Å²": {"r²SCAN": 3.78, "LDA": 3.73, "PBE0": 3.78, "CCSD(T)": 3.79, "ZBL": 5.15, "Kr–C": 4.6, "Molière": 5.07}, "formulas'_errors_in_%_of_r²SCAN's_area": {"ZBL": 36.5, "Kr–C": 21.9, "Molière": 34.2}, "nuclear_stopping": {"Mn on Hf": {"energy_in_the_laboratory_eV": 131, "eV_Å²": {"r²SCAN": 178.0, "ZBL": 243.0}}, "Hf on Mn": {"energy_in_the_laboratory_eV": 425, "eV_Å²": {"r²SCAN": 578.0, "ZBL": 788.0}}}}, {"energy_eV": 300, "area_Å²": {"r²SCAN": 2.52, "LDA": 2.51, "PBE0": 2.52, "CCSD(T)": 2.52, "ZBL": 3.17, "Kr–C": 2.91, "Molière": 3.33}, "formulas'_errors_in_%_of_r²SCAN's_area": {"ZBL": 25.9, "Kr–C": 15.6, "Molière": 32.1}, "nuclear_stopping": {"Mn on Hf": {"energy_in_the_laboratory_eV": 392, "eV_Å²": {"r²SCAN": 356.0, "ZBL": 448.0}}, "Hf on Mn": {"energy_in_the_laboratory_eV": 1275, "eV_Å²": {"r²SCAN": 1160.0, "ZBL": 1460.0}}}}, {"energy_eV": 1000, "area_Å²": {"r²SCAN": 1.49, "LDA": 1.49, "PBE0": 1.49, "ZBL": 1.73, "Kr–C": 1.61, "Molière": 1.9}, "formulas'_errors_in_%_of_r²SCAN's_area": {"ZBL": 16.4, "Kr–C": 8.3, "Molière": 27.9}, "nuclear_stopping": {"Mn on Hf": {"energy_in_the_laboratory_eV": 1308, "eV_Å²": {"r²SCAN": 701.0, "ZBL": 816.0}}, "Hf on Mn": {"energy_in_the_laboratory_eV": 4249, "eV_Å²": {"r²SCAN": 2280.0, "ZBL": 2650.0}}}}, {"energy_eV": 3000, "area_Å²": {"r²SCAN": 0.822, "LDA": 0.821, "PBE0": 0.822, "ZBL": 0.918, "Kr–C": 0.861, "Molière": 1.02}, "formulas'_errors_in_%_of_r²SCAN's_area": {"ZBL": 11.6, "Kr–C": 4.7, "Molière": 23.5}, "nuclear_stopping": {"Mn on Hf": {"energy_in_the_laboratory_eV": 3923, "eV_Å²": {"r²SCAN": 1160.0, "ZBL": 1300.0}}, "Hf on Mn": {"energy_in_the_laboratory_eV": 12747, "eV_Å²": {"r²SCAN": 3770.0, "ZBL": 4210.0}}}}]}, "electronic_states": {"about": "In r²SCAN. The screening is the energy as a share of the bare nuclei's repulsion. The spin is the excess of electrons with one spin over those with the other, or 2S. Where S² is well over S(S + 1), the determinant mixes several spin states, and its spin needn't be the true ground state's. Other methods' spins are given where their lowest configuration's differs. A dipole is positive if the second atom's end is. The next configuration's energy is over the lowest's, and is given only where one that was run lies within 1 eV. It has to differ in its numbers of σ, π, δ or φ electrons, or of doubly filled orbitals.", "values": [{"distance_Å": 0.3, "screening": 0.115, "electrons": "35 σ, 42 π, 16 δ, 4 φ", "spin": 3, "S²": 3.76, "highest_filled_level_eV": -5.58, "dipole_D": -0.07, "spin_in_other_methods": {"ωB97M-V": 1}, "next_configuration_eV": 0.54, "starts_tried": 11}, {"distance_Å": 0.35, "screening": 0.0889, "electrons": "35 σ, 42 π, 16 δ, 4 φ", "spin": 3, "S²": 3.76, "highest_filled_level_eV": -5.7, "dipole_D": 0.82, "next_configuration_eV": 0.92, "starts_tried": 17}, {"distance_Å": 0.4, "screening": 0.0688, "electrons": "35 σ, 42 π, 16 δ, 4 φ", "spin": 3, "S²": 3.76, "highest_filled_level_eV": -5.19, "dipole_D": 0.5, "spin_in_other_methods": {"LDA": 1, "ωB97M-V": 1, "MP2": 1, "CCSD(T)": 1}, "next_configuration_eV": 0.37, "starts_tried": 19}, {"distance_Å": 0.45, "screening": 0.0536, "electrons": "36 σ, 41 π, 16 δ, 4 φ", "spin": 1, "S²": 0.77, "highest_filled_level_eV": -3.51, "dipole_D": -2.47, "next_configuration_eV": 0.37, "starts_tried": 19}, {"distance_Å": 0.5, "screening": 0.0424, "electrons": "37 σ, 40 π, 16 δ, 4 φ", "spin": 1, "S²": 0.75, "highest_filled_level_eV": -3.68, "dipole_D": 0.47, "next_configuration_eV": 0.43, "starts_tried": 11}, {"distance_Å": 0.6, "screening": 0.0273, "electrons": "37 σ, 40 π, 16 δ, 4 φ", "spin": 1, "S²": 0.75, "highest_filled_level_eV": -2.97, "dipole_D": 1.7, "next_configuration_eV": 0.48, "starts_tried": 8}, {"distance_Å": 0.7, "screening": 0.0175, "electrons": "37 σ, 40 π, 16 δ, 4 φ", "spin": 1, "S²": 0.75, "highest_filled_level_eV": -2.34, "dipole_D": 4.42, "next_configuration_eV": 0.61, "starts_tried": 8}, {"distance_Å": 0.8, "screening": 0.0111, "electrons": "37 σ, 40 π, 16 δ, 4 φ", "spin": 1, "S²": 0.75, "highest_filled_level_eV": -2.79, "dipole_D": 0.75, "starts_tried": 6}, {"distance_Å": 0.9, "screening": 0.00707, "electrons": "37 σ, 40 π, 16 δ, 4 φ", "spin": 1, "S²": 0.75, "highest_filled_level_eV": -2.93, "dipole_D": 0.36, "starts_tried": 6}, {"distance_Å": 1.0, "screening": 0.00454, "electrons": "37 σ, 40 π, 16 δ, 4 φ", "spin": 1, "S²": 0.75, "highest_filled_level_eV": -2.98, "dipole_D": 0.54, "starts_tried": 6}, {"distance_Å": 1.1, "screening": 0.00291, "electrons": "37 σ, 40 π, 16 δ, 4 φ", "spin": 1, "S²": 0.75, "highest_filled_level_eV": -3.02, "dipole_D": 0.63, "starts_tried": 6}, {"distance_Å": 1.2, "screening": 0.00182, "electrons": "37 σ, 40 π, 16 δ, 4 φ", "spin": 1, "S²": 0.75, "highest_filled_level_eV": -3.12, "dipole_D": 0.5, "starts_tried": 41}, {"distance_Å": 1.3, "screening": 0.00109, "electrons": "37 σ, 40 π, 16 δ, 4 φ", "spin": 1, "S²": 0.75, "highest_filled_level_eV": -3.28, "dipole_D": 0.23, "starts_tried": 45}, {"distance_Å": 1.4, "screening": 0.000619, "electrons": "37 σ, 40 π, 16 δ, 4 φ", "spin": 1, "S²": 0.75, "highest_filled_level_eV": -3.51, "dipole_D": -0.04, "starts_tried": 45}, {"distance_Å": 1.5, "screening": 0.000328, "electrons": "37 σ, 40 π, 16 δ, 4 φ", "spin": 1, "S²": 0.76, "highest_filled_level_eV": -3.54, "dipole_D": -0.18, "next_configuration_eV": 0.5, "starts_tried": 47}, {"distance_Å": 1.6, "screening": 0.000152, "electrons": "38 σ, 40 π, 15 δ, 4 φ", "spin": 1, "S²": 1.03, "highest_filled_level_eV": -3.86, "dipole_D": -0.29, "next_configuration_eV": 0.2, "starts_tried": 52}, {"distance_Å": 1.8, "screening": -3.22e-05, "electrons": "38 σ, 40 π, 15 δ, 4 φ", "spin": 1, "S²": 1.28, "highest_filled_level_eV": -3.37, "dipole_D": -0.07, "spin_in_other_methods": {"Hartree–Fock": 3}, "next_configuration_eV": 0.64, "starts_tried": 41}, {"distance_Å": 2.0, "screening": -8.72e-05, "electrons": "39 σ, 40 π, 14 δ, 4 φ", "spin": 3, "S²": 4.35, "highest_filled_level_eV": -3.71, "dipole_D": 0.84, "spin_in_other_methods": {"LDA": 1}, "next_configuration_eV": 0.05, "starts_tried": 50}]}, "convergence_with_the_basis": [{"distance_Å": 0.45, "r²SCAN_eV": {"double_zeta": 3126.3, "triple_zeta": 3087.9, "quadruple_zeta": 3084.2}, "triple_over_quadruple_in_%": 0.1}, {"distance_Å": 0.8, "r²SCAN_eV": {"double_zeta": 367.5, "triple_zeta": 359.7, "quadruple_zeta": 358.7}, "triple_over_quadruple_in_%": 0.3}, {"distance_Å": 1.2, "r²SCAN_eV": {"double_zeta": 40.17, "triple_zeta": 39.29, "quadruple_zeta": 39.04}, "triple_over_quadruple_in_%": 0.6}, {"distance_Å": 1.6, "r²SCAN_eV": {"double_zeta": 2.5, "triple_zeta": 2.457, "quadruple_zeta": 2.389}, "triple_over_quadruple_in_%": 2.9}], "against_VASP": {"about": "How close VASP's PAW files can come. These are other runs than those above: r²SCAN without spin and with Fermi smearing of 0.3 eV, for the pair and its atoms, so that both codes treat spin and occupations alike. The values are free energies. VASP had its PBE-made files, a cubic box of 11 Å and the stated cutoff. Its error is against PySCF with all electrons, and includes those of its frozen cores, its overlapping spheres, its cutoff and its box, and that of PySCF's basis. The box's reached 3.5% in tests with Cs, at 3 eV. VASP's error is given as a percentage only where the all-electron repulsion is over 3 eV. A null is a run that didn't converge or finish, as VASP's may not where its spheres overlap far.", "values": [{"distance_Å": 1.0, "all_electrons_eV": 112.7, "VASP_eV": {"Mn and Hf at 400 eV": 14.58, "Mn_pv and Hf_pv at 400 eV": 136.3, "Mn_sv_GW and Hf_sv_GW at 900 eV": 130.2}, "error_in_%": {"Mn and Hf at 400 eV": -87.1, "Mn_pv and Hf_pv at 400 eV": 20.9, "Mn_sv_GW and Hf_sv_GW at 900 eV": 15.5}}, {"distance_Å": 1.1, "all_electrons_eV": 63.46, "VASP_eV": {"Mn and Hf at 400 eV": 2.131, "Mn_pv and Hf_pv at 400 eV": 81.58, "Mn_sv_GW and Hf_sv_GW at 900 eV": 74.35}, "error_in_%": {"Mn and Hf at 400 eV": -96.6, "Mn_pv and Hf_pv at 400 eV": 28.5, "Mn_sv_GW and Hf_sv_GW at 900 eV": 17.1}}, {"distance_Å": 1.2, "all_electrons_eV": 34.24, "VASP_eV": {"Mn and Hf at 400 eV": -4.822, "Mn_pv and Hf_pv at 400 eV": 45.8, "Mn_sv_GW and Hf_sv_GW at 900 eV": 40.0}, "error_in_%": {"Mn and Hf at 400 eV": -114.1, "Mn_pv and Hf_pv at 400 eV": 33.8, "Mn_sv_GW and Hf_sv_GW at 900 eV": 16.8}}, {"distance_Å": 1.3, "all_electrons_eV": 16.73, "VASP_eV": {"Mn and Hf at 400 eV": -8.184, "Mn_pv and Hf_pv at 400 eV": 23.05, "Mn_sv_GW and Hf_sv_GW at 900 eV": 19.52}, "error_in_%": {"Mn and Hf at 400 eV": -148.9, "Mn_pv and Hf_pv at 400 eV": 37.8, "Mn_sv_GW and Hf_sv_GW at 900 eV": 16.7}}, {"distance_Å": 1.4, "all_electrons_eV": 6.422, "VASP_eV": {"Mn and Hf at 400 eV": -9.335, "Mn_pv and Hf_pv at 400 eV": 9.456, "Mn_sv_GW and Hf_sv_GW at 900 eV": 7.754}, "error_in_%": {"Mn and Hf at 400 eV": -245.3, "Mn_pv and Hf_pv at 400 eV": 47.2, "Mn_sv_GW and Hf_sv_GW at 900 eV": 20.7}}, {"distance_Å": 1.5, "all_electrons_eV": 0.544, "VASP_eV": {"Mn and Hf at 400 eV": -9.291, "Mn_pv and Hf_pv at 400 eV": 1.842, "Mn_sv_GW and Hf_sv_GW at 900 eV": 1.182}}, {"distance_Å": 1.6, "all_electrons_eV": -2.715, "VASP_eV": {"Mn and Hf at 400 eV": -8.736, "Mn_pv and Hf_pv at 400 eV": -2.216, "Mn_sv_GW and Hf_sv_GW at 900 eV": -2.444}}, {"distance_Å": 1.8, "all_electrons_eV": -5.306, "VASP_eV": {"Mn and Hf at 400 eV": -7.381, "Mn_pv and Hf_pv at 400 eV": -5.246, "Mn_sv_GW and Hf_sv_GW at 900 eV": -5.336}}, {"distance_Å": 2.0, "all_electrons_eV": -5.504, "VASP_eV": {"Mn and Hf at 400 eV": -6.146, "Mn_pv and Hf_pv at 400 eV": -5.492, "Mn_sv_GW and Hf_sv_GW at 900 eV": -5.563}}, {"distance_Å": 2.2, "all_electrons_eV": -4.865, "VASP_eV": {"Mn and Hf at 400 eV": -5.034, "Mn_pv and Hf_pv at 400 eV": -4.842, "Mn_sv_GW and Hf_sv_GW at 900 eV": -4.887}}]}, "notes_on_the_results": {"doubts": ["At 1.3, 1.4, 1.5, 1.6, 1.8 Å a coupled-cluster amplitude is over 0.25, so one determinant describes the pair poorly, and MP2 and CCSD(T) are less sure there.", "At 1.2, 1.3, 1.4, 1.5, 1.6 Å MP2 is over 1.5 eV and over 10% from CCSD(T), so its second order isn't enough there."]}, "run_times": ["a free atom's levels in PySCF, in r²SCAN and then Hartree–Fock, to choose its frozen core, 2 runs (1 atoms): 7 to 20 s each on 16 vCPUs (AMD EPYC).", "all-electron runs of a free atom in PySCF: a search of its configurations in r²SCAN, and then LDA, PBE0, ωB97M-V, Hartree–Fock, MP2 and CCSD(T), 2 runs (1 atoms): 27 to 657 s each on 16 vCPUs (AMD EPYC).", "all-electron runs of the pair at each distance in PySCF: a search of its configurations in r²SCAN, and then LDA, PBE0, ωB97M-V, Hartree–Fock, MP2 and CCSD(T) (2 atoms): 15,857 s on 32 vCPUs (AMD EPYC).", "a search of the pair's configurations, in all-electron Hartree–Fock in PySCF (2 atoms): 7,055 s on 16 vCPUs (AMD EPYC).", "all-electron runs of a free atom in PySCF, from each high-spin filling of its s and d orbitals: r²SCAN, LDA, PBE0, ωB97M-V, Hartree–Fock, MP2 and CCSD(T), 2 runs (1 atoms): 72 to 282 s each on 16 vCPUs (AMD EPYC).", "all-electron r²SCAN single points without spin in PySCF, of the pair and its atoms (2 atoms): 380 s on 16 vCPUs (AMD EPYC)."]}